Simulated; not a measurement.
{"formula": "Ba2GaSn", "space_group": "P2_1/m", "property": "Bader charges", "method": {"name": "r²SCAN, with Bader's analysis of the density", "program": "our DFT code", "known_error": "In our tests on over 100 crystals, our DFT code's and VASP's mean charges of an element differed by 0.01 e in the median, and by about 0.3 e at most, in perchlorates, where our DFT code's match a calculation with all the electrons."}, "notes": ["A Bader charge is not an oxidation state: in a salt it's usually smaller, and in an alloy it also counts how the atoms share the space.", "Our own script averages the atoms' charges, and gives any maximum of the density on a bond between two like atoms of a non-metal or metalloid to those atoms.", "The values leave out spin–orbit coupling.", "The remaining notes are on the crystal's structure and ground state.", "r²SCAN can choose the wrong magnetic order, or give one to a crystal that really has none."], "caution": "The crystal's structure or ground state is in some doubt; see the notes after the results.", "values": {"mean_charges_e": {"Ba": 1.17, "Ga": -0.97, "Sn": -1.37}, "mean_basin_volumes_Å3": {"Ba": 33.3, "Ga": 38.2, "Sn": 47.3}}, "structure": {"cell": {"a": 6.914, "b": 4.609, "c": 10.033, "beta": 107.89}, "sites": [["Ba", "2e", 0.2026, 0.25, 0.425], ["Ba", "2e", 0.712, 0.25, 0.9365], ["Ga", "2e", 0.1537, 0.25, 0.7836], ["Sn", "2e", 0.6481, 0.25, 0.2832]], "relaxed_in": "r²SCAN", "starting_structure": "a calculated one from the Alexandria database"}, "ground_state": {"method": "r²SCAN", "program": "our DFT code", "energy_above_hull_meV_per_atom": 45, "magnetic_order": "antiferromagnetic"}, "notes_on_the_results": {"notes": ["The remaining notes are on the crystal's structure and ground state.", "In r²SCAN, a gap as narrow as this crystal's is often half the real one, or less."]}, "run_times": {"this_property": ["Our DFT code, r²SCAN single point with Bader charges (8 atoms, 140 k-points, spin-polarised): 41 s on 16 vCPUs (AMD EPYC)."]}}